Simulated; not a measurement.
{"formula": "Ca2Au3", "space_group": "P4/mbm", "property": "plasma frequency and Fermi velocity", "method": {"name": "r²SCAN", "program": "The DFT code and BoltzTraP2 26.3.1", "known_error": "In our tests on 28 metals, its plasma frequencies missed the measured ones by 13% in the median and were mostly too high, most of all in the magnets Fe and FeSn, at 1.7 and 2.6 times the measured."}, "notes": ["BoltzTraP2 interpolated the bands from 1485 irreducible k-points. The sums over the Fermi surface are at 300 K, without spin–orbit coupling. The plasma frequency is Drude's, unscreened. All electrons are taken to have one mean free path λ, which isn't calculated. Correlations that make electrons heavier are left out."], "structure": {"cell": {"a": 7.676, "c": 3.938}, "sites": [["Ca", "4g", 0.1743, 0.6743, 0], ["Au", "2b", 0, 0, 0.5], ["Au", "4h", 0.3715, 0.8715, 0.5]], "relaxed_in": "r²SCAN", "starting_structure": "a calculated one from the Open Quantum Materials Database"}, "values": {"plasma_frequency_eV": 4.57, "rms_fermi_velocity_1e5_m_per_s": 7.63, "resistivity_times_mean_free_path_1e-16_ohm_m2": 19.2, "lowest_plasma_frequency_eV": 4.38, "highest_plasma_frequency_eV": 4.93, "resistivity_times_mean_free_path_along_best_axis_1e-16_ohm_m2": 16.9, "resistivity_times_mean_free_path_along_worst_axis_1e-16_ohm_m2": 20.6}, "ground_state": {"method": "r²SCAN", "program": "dft", "energy_above_hull_meV_per_atom": 30, "magnetic_order": "none"}, "notes_on_the_results": {"notes": ["The plasma frequency is 4.38 eV in the ab plane and 4.93 along c, with a root mean square of 4.57. On their own k-mesh, these sums have 0.32 states per eV and atom at the Fermi level.", "The resistivity times λ is 20.6 × 10⁻¹⁶ Ω m² in the ab plane and 16.9 along c, with a harmonic mean of 19.2.", "The remaining notes are on the crystal's structure and ground state.", "Another structure of this formula, one from Alexandria in space group Immm, lies 18 meV per atom below the crystal."]}, "run_times": {"this_property": ["r²SCAN single point with band energies (10 atoms, 180 k-points, bands at 42 k-points): 22 s on 4 vCPUs (Intel Xeon).", "r²SCAN single point with band energies, 9 runs (10 atoms, 180 k-points): from 9 s to 36 s (both of those: bands at 320 k-points) on 16 vCPUs, summing to 3.2 min.", "BoltzTraP2, band interpolation and Boltzmann transport, 5 runs (10 atoms, 6 bands): from 11 s (100 irreducible k-points) to 26 s (1,485 irreducible k-points) on 4 vCPUs (AMD EPYC), summing to 79 s.", "Together these used 58 vCPU-minutes."]}}